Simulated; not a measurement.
{"formula": "Cs2MnCr3F12", "space_group": "R-3m", "property": "band gap", "method": {"name": "HSE06, without phonons or spin–orbit coupling", "program": "dft", "known_error": "In our tests HSE06 and r²SCAN disagreed on which magnets are half-metals, as on Co₂MnSi and Co₂FeSi, and we have no test of one spin's gap against measurement."}, "notes": ["HSE06 exaggerates a metal's splitting of the spins, and can make a half-metal of one that really has no such gap, or no moments.", "The calculation keeps the crystal's symmetry, so it could miss a gap that needs orbitals or charges to order, or atoms to pair.", "The remaining notes are on the crystal's structure and ground state.", "r²SCAN+U can choose the wrong magnetic order, or give one to a crystal that really has none."], "caution": "The crystal's structure or ground state is in some doubt; see the notes after the results.", "structure": {"cell": {"a": 7.463, "c": 18.027}, "sites": [["Cs", "6c", 0, 0, 0.3769], ["Mn", "3a", 0, 0, 0], ["Cr", "9d", 0.5, 0, 0.5], ["F", "18h", 0.1272, 0.8728, 0.184], ["F", "18h", 0.1383, 0.8617, 0.938]], "relaxed_in": "r²SCAN+U (U = 1.7 eV on Mn and 1 eV on Cr)", "starting_structure": "a calculated one from the Alexandria database"}, "values": {"band_gap_eV": 0.0, "gap_of_one_spin_eV": 5.74, "sizes_of_the_largest_moments_within_atomic_spheres_μB": {"Mn": 4.27, "Cr": 2.69}}, "ground_state": {"method": "r²SCAN+U", "program": "dft", "energy_above_hull_meV_per_atom": 0, "band_gap_eV": 0.0, "magnetic_order": "ferrimagnetic", "kind_of_order_is_decided_in_this_method": false}, "notes_on_the_results": {"notes": ["It is a half-metal in HSE06: the minority spin has a gap of 5.74 eV, with the Fermi level about 3.3 eV above the gap's lower edge.", "In r²SCAN+U it is a half-metal too.", "The remaining notes are on the crystal's structure and ground state.", "The magnetic order is undecided, since the lowest states are too close to rank with confidence.", "The ground state's Fermi level lies about 0.2 eV above a gap of about 2.3 eV, with 1 electron between them for every 18 atoms.", "The crystal comes out as a metal with its U, which suits insulators: a U favours moments, and an order of charges or orbitals that would open a gap can be missed."]}, "run_times": {"this_property": ["HSE06 single point with band energies (18 atoms, 4×4×4 k-mesh, bands at 4 k-points, spin-polarised): 1.8 min on 16 vCPUs (Intel Xeon).", "HSE06 single point with band energies (18 atoms, 4×4×4 k-mesh, bands at 4 k-points, spin-polarised): 82 s on 32 vCPUs (Intel Xeon).", "PBEsol+U single point, 2 runs (18 atoms, 2×2×2 k-mesh, spin-polarised): 10 to 12 s each on 4 vCPUs.", "PBEsol+U search for the lowest filling of the orbitals (18 atoms, 2×2×2 k-mesh, spin-polarised, light settings): 39 s on 4 vCPUs (AMD EPYC).", "Together these used 77 vCPU-minutes."]}}